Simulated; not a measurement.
{"formula": "Sc12Co6Zn", "space_group": "Im-3", "property": "magnetocrystalline anisotropy and orbital moments", "method": {"name": "r²SCAN with spin–orbit coupling, by second variation with a local stand-in for r²SCAN's exchange–correlation kernel in the spins' response", "program": "dft", "known_error": "We haven't tested its orbital moments against measurements."}, "notes": ["Orbital moments are means over a site's atoms, within atomic spheres, in second variation, and positive where parallel to the atom's spin.", "The finest k-mesh has 125 points, with 194 empty bands and a smearing of 0.1 eV.", "The remaining notes are on the crystal's structure and ground state.", "r²SCAN puts the magnetic metals Cr, Fe and Co too low in energy beside many of their compounds, so one that has been made can seem unstable, most of all where that element is among its competing phases.", "r²SCAN can give a metal moments that are too large, or that the real one lacks, and can choose the wrong order."], "structure": {"cell": {"a": 8.937}, "sites": [["Sc", "24g", 0, 0.1935, 0.2942], ["Co", "12e", 0.1201, 0, 0.5], ["Zn", "2a", 0, 0, 0]], "relaxed_in": "r²SCAN", "starting_structure": "a calculated one from the Alexandria database"}, "values": {"anisotropy_constant_MJ_per_m3": null, "orbital_moments_μB": {"spins along a": {"Sc": -0.003, "Co": 0.032}}}, "ground_state": {"method": "r²SCAN", "program": "dft", "energy_above_hull_meV_per_atom": 77, "magnetic_order": "ferrimagnetic"}, "notes_on_the_results": {"notes": ["Spin–orbit coupling is added to the collinear state by second variation. In r²SCAN the spin moments within atomic spheres are Sc −0.14, Co 0.82 μB.", "The crystal and its order are cubic, so to second order in the coupling no direction is favoured. The fourth-order constant that is left isn't calculated. In a metal it is usually some hundredths of a MJ/m³, but can be much more where an atom has a large orbital moment."]}, "run_times": {"this_property": ["r²SCAN single point with force-theorem magnetic anisotropy (19 atoms, 5×5×5 k-mesh, spin-polarised): 51 s on 16 vCPUs (AMD EPYC)."]}}